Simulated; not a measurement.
{"formula": "CaAgAu2Al2", "space_group": "P-3m1", "property": "Bader charges", "method": {"name": "r²SCAN, with Bader's analysis of the density", "program": "our DFT code", "known_error": "In our tests on over 100 crystals, our DFT code's and VASP's mean charges of an element differed by 0.01 e in the median, and by about 0.3 e at most, in perchlorates, where our DFT code's match a calculation with all the electrons."}, "notes": ["A Bader charge is not an oxidation state: in a salt it's usually smaller, and in an alloy it also counts how the atoms share the space.", "Our own script averages the atoms' charges, and gives any maximum of the density on a bond between two like atoms of a non-metal or metalloid to those atoms.", "Electrons between the atoms, as in an electride, count as an atom's unless the density has a maximum there.", "The values leave out spin–orbit coupling."], "structure": {"cell": {"a": 4.42, "c": 6.991}, "sites": [["Ca", "1a", 0, 0, 0], ["Ag", "1b", 0, 0, 0.5], ["Au", "2d", "1/3", "2/3", 0.2824], ["Al", "2d", "1/3", "2/3", 0.6748]], "relaxed_in": "r²SCAN", "starting_structure": "a calculated one from the Alexandria database"}, "values": {"mean_charges_e": {"Ca": 1.46, "Ag": -0.32, "Au": -2.14, "Al": 1.57}, "mean_basin_volumes_Å3": {"Ca": 14.3, "Ag": 18.5, "Au": 32.8, "Al": 9.9}}, "ground_state": {"method": "r²SCAN", "program": "our DFT code", "energy_above_hull_meV_per_atom": 30, "magnetic_order": "none"}, "run_times": {"this_property": ["Our DFT code, r²SCAN single point with Bader charges (6 atoms, 847 k-points): 12 s on 4 vCPUs (AMD EPYC)."]}}